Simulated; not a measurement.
{"formula": "Ca5Ga6O14", "space_group": "Cmc2_1", "property": "Pockels effect", "method": {"name": "r²SCAN perturbation theory for χ⁽²⁾, the Raman tensors, the Born charges and the vibrations at Γ, in a clamped cell at 0 K and at low optical frequency", "program": "The DFT code, with our own scripts for combining those by Veithen, Gonze and Ghosez's formula", "known_error": "In our tests on ten bulk crystals with gaps over 1.5 eV in r²SCAN, a main entry was typically 16% from the measured one and 0.6 to 1.3 times it, but three or four times off against films of AlN and GaN, and other entries were rougher."}, "notes": ["r is in Voigt's notation, with x, y and z along a, b and c. Symmetry gives the entries that aren't listed, and all change sign in the inverted crystal.", "Each largest value is over all polarisations of the light and directions of the field. The field's sense, which isn't given, is the one that makes r positive, and its parts' signs follow that.", "A field E changes the refractive index n by −n³rE/2.", "The remaining notes are on the crystal's structure and ground state.", "The gap in r²SCAN is typically 20 to 30% too narrow, by our tests."], "values": {"largest_r_pm_per_V": 0.56, "largest_n3r_pm_per_V": 3.25, "largest_n3r_over_the_permittivity_along_the_field_pm_per_V": 0.28, "of_the_largest_r": {"light_polarised": "at θ = 45° from z and φ = 90° from x", "field": "at θ = 82° from z and φ = −90° from x", "electrons_part_pm_per_V": -0.03, "ions_part_pm_per_V": 0.59, "clamped_permittivity_along_the_field": 11.8, "vibrations_that_give_most": [{"frequency_cm-1": 238, "part_pm_per_V": -0.28, "kinetic_energy": "57% on O, 24% on Ga and 19% on Ca"}]}, "of_the_largest_n3r_over_the_permittivity": {"light_polarised": "at θ = 44° from z and φ = 90° from x", "field": "at θ = 69° from z and φ = −90° from x", "refractive_index": 1.795, "r_pm_per_V": 0.55, "electrons_part_pm_per_V": -0.02, "ions_part_pm_per_V": 0.57, "clamped_permittivity_along_the_field": 11.3, "vibrations_that_give_most": [{"frequency_cm-1": 238, "part_pm_per_V": -0.27, "kinetic_energy": "57% on O, 24% on Ga and 19% on Ca"}]}, "r_pm_per_V": {"r42": 0.56, "r13": 0.34, "r51": 0.13, "r33": -0.1, "r23": -0.04}, "electrons_parts_pm_per_V": {"r42": -0.03, "r13": 0.02, "r51": 0.02, "r33": 0.02, "r23": -0.03}, "ions_parts_pm_per_V": {"r42": 0.58, "r13": 0.33, "r51": 0.11, "r33": -0.12, "r23": -0.02}, "refractive_indices_for_light_polarised": {"along a": 1.8, "along b": 1.795, "along c": 1.796}}, "structure": {"cell": {"a": 11.49, "b": 11.269, "c": 10.473}, "sites": [["Ca", "4a", 0, 0.0268, 0], ["Ca", "8b", 0.1427, 0.316, 0.0452], ["Ca", "8b", 0.1586, 0.3999, 0.4974], ["Ga", "4a", 0, 0.1997, 0.3049], ["Ga", "4a", 0, 0.4997, 0.2799], ["Ga", "8b", 0.1437, 0.1453, 0.7371], ["Ga", "8b", 0.244, 0.097, 0.2687], ["O", "4a", 0, 0.1129, 0.6723], ["O", "4a", 0, 0.2005, 0.1314], ["O", "4a", 0, 0.3534, 0.3672], ["O", "4a", 0, 0.4884, 0.1082], ["O", "8b", 0.1253, 0.1245, 0.3794], ["O", "8b", 0.1263, 0.4342, 0.8665], ["O", "8b", 0.1608, 0.1494, 0.9096], ["O", "8b", 0.2138, 0.2781, 0.6626], ["O", "8b", 0.2346, 0.028, 0.654]], "relaxed_in": "r²SCAN", "starting_structure": "a calculated one from the Materials Project"}, "ground_state": {"method": "r²SCAN", "program": "dft", "energy_above_hull_meV_per_atom": 2, "magnetic_order": "none"}, "notes_on_the_results": {"notes": ["The electrons' response keeps r²SCAN's own gap, which is about 3.8 eV on its k-mesh, though a mesh can miss the band edges. The cell is clamped, as above its acoustic resonances, so the part that a piezoelectric strain adds is left out.", "The product n³r is largest for about the same light and field as r."]}, "run_times": {"this_property": ["r²SCAN DFPT Raman tensors and χ⁽²⁾ with their ground state (50 atoms, 2×2×2 k-mesh, 3×3×3 k-mesh for the density and further k-points of its own for the field's response): 8.7 min on 16 vCPUs (AMD EPYC).", "r²SCAN DFPT Γ-point phonons, permittivity and Born charges with their ground state (50 atoms, 16 k-points, further k-points of its own for the field's response): 5.0 min on 16 vCPUs (AMD EPYC).", "Together these used 3.7 vCPU-hours."]}}